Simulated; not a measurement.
{"formula": "RbPtIrO6", "space_group": "P312", "property": "spin–orbit splittings at the band edges", "method": {"name": "r²SCAN with spin–orbit coupling", "program": "dft", "known_error": "In our tests on 11 semiconductors with no atom heavier than tellurium, r²SCAN's split-off energies were typically 5% under the measured ones (in Carrier and Wei, arXiv:cond-mat/0403409), while its gaps are usually too narrow, and its spin splittings have had only one test against measurement (Sakano et al., arXiv:1205.3005)."}, "notes": ["The bands, and so the gap, were made self-consistent with spin–orbit coupling, with no atom moved.", "The remaining notes are on the crystal's structure and ground state.", "With spin–orbit coupling a gap in r²SCAN is usually too narrow, so it needn't be nearer the real one than the gap without."], "caution": "The crystal's structure or ground state is in some doubt; see the notes after the results.", "values": {"r²SCAN_gap_without_the_coupling_eV": 0.19, "r²SCAN_gap_with_the_coupling_eV": 0.0}, "structure": {"cell": {"a": 5.273, "c": 6.154}, "sites": [["Rb", "1a", 0, 0, 0], ["Pt", "1d", "1/3", "2/3", 0.5], ["Ir", "1f", "2/3", "1/3", 0.5], ["O", "6l", 0.3994, 0.0073, 0.6748]], "relaxed_in": "r²SCAN", "starting_structure": "a calculated one from the Alexandria database"}, "ground_state": {"method": "r²SCAN", "program": "dft", "energy_above_hull_meV_per_atom": 43, "magnetic_order": "none"}, "notes_on_the_results": {"notes": ["With the coupling any gap is under 0.05 eV in this functional, so there are no band edges to tell of.", "HSE06 with the coupling keeps a gap, of 0.24 eV.", "The remaining notes are on the crystal's structure and ground state.", "In r²SCAN, a gap as narrow as this crystal's is often half the real one, or less.", "Spin–orbit coupling takes the ground state's density of states at the Fermi level from 0.00 to 0.07 per eV per atom."]}, "run_times": {"this_property": ["r²SCAN+SOC single point with band energies (9 atoms, 5×5×5 k-mesh, with a search for the band edges over many further k-points): 8 s on 16 vCPUs (AMD EPYC)."]}}